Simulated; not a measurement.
{"material": "Ag(111) on BaSO₄(100) (baryte structure)", "family": "metal films on oxides and halides", "design": {"metal": "Ag(111)", "substrate": "BaSO4(100)"}, "interface": "Ag(111) on BaSO₄(100) (baryte structure)", "metal_structure": "fcc", "model": "A clean film on a clean face, at 0 K. It is strained to a common cell with at least six of its atoms to a layer, and never to a smaller one or a multiple of that, even where the two lattices match, so it usually meets the face at many different sites. The work of adhesion is the work to part them, or twice the metal's surface energy if that is less. The contact angle follows from it by the Young–Dupré equation.", "method": "r²SCAN+rVV10 with PAW at 450 eV, in the DFT code. The learned potential PET-MAD searched for the face's reconstruction and the film's placing, and DFT relaxed the lowest that it found, with the ceramic's lower half held and the film's outer layers rigid. There is no dipole correction. Each material's crystal and surface energy, and an insulator's band edges, were calculated once beforehand, and aren't among this design's timed runs.", "check_against_measurements": {"summary": "The work of adhesion was compared with published wetting, mostly read at second hand (Harding 1970, Ogino 1973, Li 1992, Gladkikh 2015, and others). Nearly all is of liquid drops, whose works were divided by 0.78, the median ratio of the liquids' measured tensions to the calculated surface energies. On 46 pairs, changes were 0.73 J/m² off, against 0.84 for predicting none, but changes of substrate alone were no better than predicting none, and Fe, Co and Ni on silica came out about 1 J/m² too low. So the least change is supported only for a change of metal. A single contact angle, fitted to all pairs, does better, at 0.60. Pairs that reacted in the laboratory were left out, though some are allowed here, such as Ti on MgO. The angle was not scored, and the height and the barrier are unchecked. Three pairs that were found later, on Y₂O₃ and BaTiO₃, were missed by 0.4 to 0.6 J/m², and leave those figures nearly as they are. Only 16 of the listed crystals were compared, so the rest are unchecked, as are films of Sb, Bi and compounds.", "properties": {"work of adhesion": {"bar": "missed, with an error in a change of 0.73 J/m² where at most 0.45 was allowed, and 73% of signs right where 80% were needed", "least_change_taken_as_resolved": "0.8 J/m²"}}, "failed": {"a work of adhesion's change between two substrates": "an error in a change of 0.68 J/m², against a bar of 0.45 and 0.60 for predicting no change"}}, "known_limit": "The work to part is the strained film's, while the metal's surface energy is the unstrained one. The contact angle, the cap on the work of adhesion and any interface energy therefore mix the two, and may be biased where the strain changes the film's area by over 5%, as it does in this cell. The size of that bias wasn't calculated.", "work_of_adhesion_J_per_m2": 0.38, "work_to_part_J_per_m2": 0.38, "work_to_part_before_sides_relax_J_per_m2": 0.43, "work_to_part_by_PET_MAD_J_per_m2": 0.3, "given_back_as_sides_relax_J_per_m2": {"film": 0.02, "ceramic": 0.03}, "contact_angle_degrees": 134, "metal_surface_energy_J_per_m2": 1.24, "ceramic_surface_energy_mean_of_both_faces_J_per_m2": 0.85, "first_layer_above_highest_ceramic_atom_angstrom": 1.76, "first_layer_to_nearest_ceramic_atom": {"Ag–S": {"least_angstrom": 3.26, "mean_angstrom": 4.03, "film_atoms": 15, "film_atoms_near_the_least": 3, "near_means_within_angstrom": 0.35}, "Ag–O": {"least_angstrom": 2.46, "mean_angstrom": 3.08, "film_atoms": 15, "film_atoms_near_the_least": 6, "near_means_within_angstrom": 0.35}, "Ag–Ba": {"least_angstrom": 3.8, "mean_angstrom": 4.51, "film_atoms": 15, "film_atoms_near_the_least": 4, "near_means_within_angstrom": 0.35}}, "in_the_top_angstrom_of_a_cell_of_the_bare_face": "1 O", "area_angstrom2": 115.6, "film_principal_strains": [0.0607, 0.0103], "angle_as_laid_between_film_shortest_in_plane_bond_and_face_shortest_repeat_degrees": 9.4, "k_mesh": [3, 2, 1], "electron_barrier_with_HSE06_edges_eV": 3.2, "ceramic_HSE06_gap_on_its_mesh_eV": 8.26, "barrier_range_over_the_middle_atoms_eV": 0.41, "barrier_definition": "The bulk's HSE06 conduction edge, lined up on the electrostatic potential at the slab's middle atoms, less the slab's r²SCAN+rVV10 Fermi level. The range is the span of those atoms' line-ups. That span is between single sites of a thin, relaxed slab, and isn't the mean's error. In 173 test designs the innermost atoms alone moved the mean by at most about 0.25 eV.", "bulk_HSE06_and_r2SCAN_edges_seconds_on_16_CPUs": 94, "crystals": ["BaSO₄ is indexed in Pnma, with a = 8.848 Å, b = 5.408 Å, c = 7.126 Å, as DFT relaxed it. It started from the Crystallography Open Database's entry 8107510, which PET-MAD relaxed first."], "structure_relaxed_by_PET_MAD": {"cell_angstrom": [[5.408, 7.126, 0.0], [-10.816, 7.126, 0.0], [0.0, 0.0, 29.953]], "elements": ["S", "S", "S", "O", "O", "O", "O", "O", "O", "O", "O", "O", "Ba", "Ba", "Ba", "O", "O", "O", "O", "O", "O", "Ba", "Ba", "Ba", "O", "O", "O", "O", "O", "O", "O", "O", "O", "S", "S", "S", "S", "S", "S", "O", "O", "O", "O", "O", "O", "O", "O", "O", "Ba", "Ba", "Ba", "O", "O", "O", "O", "O", "O", "Ba", "Ba", "Ba", "O", "O", "O", "O", "O", "O", "O", "O", "O", "S", "S", "S", "Ag", "Ag", "Ag", "Ag", "Ag", "Ag", "Ag", "Ag", "Ag", "Ag", "Ag", "Ag", "Ag", "Ag", "Ag", "Ag", "Ag", "Ag", "Ag", "Ag", "Ag", "Ag", "Ag", "Ag", "Ag", "Ag", "Ag", "Ag", "Ag", "Ag", "Ag", "Ag", "Ag", "Ag", "Ag", "Ag", "Ag", "Ag", "Ag", "Ag", "Ag", "Ag", "Ag", "Ag", "Ag", "Ag", "Ag", "Ag", "Ag", "Ag", "Ag", "Ag", "Ag", "Ag", "Ag", "Ag", "Ag", "Ag", "Ag", "Ag"], "positions_angstrom": [[-4.054, 13.002, 6.717], [1.354, 5.876, 6.717], [-4.054, 5.876, 6.717], [-5.244, 12.103, 6.866], [0.164, 4.978, 6.866], [-5.244, 4.978, 6.866], [-2.865, 12.102, 6.866], [2.543, 4.976, 6.866], [-2.865, 4.976, 6.866], [1.354, 6.646, 5.5], [-4.054, 6.646, 5.5], [-9.462, 6.646, 5.5], [-4.055, 9.717, 7.662], [1.353, 2.591, 7.662], [1.353, 9.717, 7.662], [-9.461, 6.825, 7.903], [1.355, 6.825, 7.903], [-4.053, 6.825, 7.903], [-1.352, 10.305, 8.774], [-6.76, 10.305, 8.774], [-1.352, 3.179, 8.774], [-6.759, 5.976, 8.832], [4.057, 5.976, 8.832], [-1.351, 5.976, 8.832], [-4.056, 11.425, 9.707], [1.352, 4.3, 9.707], [-4.056, 4.3, 9.707], [-0.148, 8.458, 9.748], [-5.556, 8.458, 9.748], [-0.148, 1.333, 9.748], [-2.555, 8.458, 9.748], [-7.963, 8.458, 9.748], [2.852, 8.458, 9.748], [-1.352, 9.328, 9.893], [-6.76, 9.328, 9.893], [-1.352, 2.202, 9.893], [-4.059, 12.018, 11.05], [1.348, 4.894, 11.051], [-4.045, 4.894, 11.051], [-5.265, 12.873, 11.241], [0.142, 5.749, 11.249], [-5.25, 5.752, 11.245], [-8.261, 5.745, 11.245], [2.555, 5.745, 11.245], [-2.838, 5.745, 11.247], [-1.351, 9.968, 11.219], [-6.758, 9.978, 11.214], [-1.353, 2.849, 11.215], [-4.06, 8.248, 12.04], [-9.46, 8.242, 12.015], [1.356, 8.246, 12.03], [-4.065, 11.006, 12.149], [1.345, 3.881, 12.149], [-4.048, 3.881, 12.149], [-1.383, 7.309, 13.272], [-6.755, 7.408, 13.014], [4.027, 7.377, 13.024], [-6.751, 4.547, 13.24], [-6.755, 11.644, 13.249], [-1.332, 4.478, 13.273], [-7.952, 9.227, 14.1], [-2.553, 2.041, 14.178], [-2.555, 9.269, 14.111], [-1.353, 7.786, 15.637], [-6.887, 7.448, 15.401], [4.102, 7.44, 15.413], [-0.156, 9.245, 14.091], [-5.556, 9.151, 14.209], [-0.156, 2.049, 14.115], [-1.363, 8.404, 14.293], [-6.783, 8.315, 14.209], [-1.35, 1.168, 14.21], [1.799, 8.845, 17.506], [3.599, 11.205, 17.469], [0.725, 11.662, 17.484], [-2.154, 12.106, 17.499], [5.462, 13.485, 17.497], [2.504, 13.987, 17.513], [-0.312, 14.52, 17.523], [-3.242, 15.011, 17.492], [4.709, 8.388, 17.531], [4.337, 16.504, 17.534], [1.423, 16.925, 17.493], [-1.448, 17.446, 17.49], [6.472, 10.728, 17.442], [0.399, 19.714, 17.51], [8.3, 13.04, 17.5], [3.091, 7.659, 19.782], [4.897, 10.035, 19.788], [2.016, 10.508, 19.801], [-0.865, 10.986, 19.808], [6.701, 12.408, 19.802], [3.816, 12.888, 19.796], [0.927, 13.369, 19.792], [-1.956, 13.841, 19.788], [-4.833, 14.322, 19.778], [5.61, 15.247, 19.771], [2.728, 15.734, 19.777], [-0.161, 16.215, 19.783], [-3.039, 16.692, 19.773], [1.658, 18.586, 19.817], [-1.227, 19.076, 19.812], [4.372, 6.506, 22.1], [6.174, 8.882, 22.1], [3.29, 9.357, 22.1], [0.406, 9.832, 22.1], [7.977, 11.257, 22.1], [5.093, 11.732, 22.1], [2.208, 12.207, 22.1], [-0.676, 12.682, 22.1], [-3.56, 13.157, 22.1], [6.895, 14.107, 22.1], [4.011, 14.582, 22.1], [1.127, 15.057, 22.1], [-1.757, 15.532, 22.1], [2.93, 17.433, 22.1], [0.045, 17.908, 22.1], [1.728, 8.723, 24.453], [3.53, 11.099, 24.453], [0.646, 11.574, 24.453], [-2.238, 12.049, 24.453], [5.333, 13.474, 24.453], [2.449, 13.949, 24.453], [-0.436, 14.424, 24.453], [-3.32, 14.899, 24.453], [4.612, 8.248, 24.453], [4.251, 16.324, 24.453], [1.367, 16.799, 24.453], [-1.517, 17.274, 24.453], [6.415, 10.624, 24.453], [0.286, 19.65, 24.453], [8.217, 12.999, 24.453]]}, "structure_relaxed_by_DFT": {"cell_angstrom": [[5.408, 7.126, 0.0], [-10.816, 7.126, 0.0], [0.0, 0.0, 29.953]], "elements": ["S", "S", "S", "O", "O", "O", "O", "O", "O", "O", "O", "O", "Ba", "Ba", "Ba", "O", "O", "O", "O", "O", "O", "Ba", "Ba", "Ba", "O", "O", "O", "O", "O", "O", "O", "O", "O", "S", "S", "S", "S", "S", "S", "O", "O", "O", "O", "O", "O", "O", "O", "O", "Ba", "Ba", "Ba", "O", "O", "O", "O", "O", "O", "Ba", "Ba", "Ba", "O", "O", "O", "O", "O", "O", "O", "O", "O", "S", "S", "S", "Ag", "Ag", "Ag", "Ag", "Ag", "Ag", "Ag", "Ag", "Ag", "Ag", "Ag", "Ag", "Ag", "Ag", "Ag", "Ag", "Ag", "Ag", "Ag", "Ag", "Ag", "Ag", "Ag", "Ag", "Ag", "Ag", "Ag", "Ag", "Ag", "Ag", "Ag", "Ag", "Ag", "Ag", "Ag", "Ag", "Ag", "Ag", "Ag", "Ag", "Ag", "Ag", "Ag", "Ag", "Ag", "Ag", "Ag", "Ag", "Ag", "Ag", "Ag", "Ag", "Ag", "Ag", "Ag", "Ag", "Ag", "Ag", "Ag", "Ag"], "positions_angstrom": [[-4.054, 13.002, 6.717], [1.354, 5.876, 6.717], [-4.054, 5.876, 6.717], [-5.244, 12.103, 6.866], [0.164, 4.978, 6.866], [-5.244, 4.978, 6.866], [-2.865, 12.102, 6.866], [2.543, 4.976, 6.866], [-2.865, 4.976, 6.866], [1.354, 6.646, 5.5], [-4.054, 6.646, 5.5], [-9.462, 6.646, 5.5], [-4.055, 9.717, 7.662], [1.353, 2.591, 7.662], [1.353, 9.717, 7.662], [-9.461, 6.825, 7.903], [1.355, 6.825, 7.903], [-4.053, 6.825, 7.903], [-1.352, 10.305, 8.774], [-6.76, 10.305, 8.774], [-1.352, 3.179, 8.774], [-6.759, 5.976, 8.832], [4.057, 5.976, 8.832], [-1.351, 5.976, 8.832], [-4.056, 11.425, 9.707], [1.352, 4.3, 9.707], [-4.056, 4.3, 9.707], [-0.148, 8.458, 9.748], [-5.556, 8.458, 9.748], [-0.148, 1.333, 9.748], [-2.555, 8.458, 9.748], [-7.963, 8.458, 9.748], [2.852, 8.458, 9.748], [-1.352, 9.328, 9.893], [-6.76, 9.328, 9.893], [-1.352, 2.202, 9.893], [-4.064, 11.989, 11.066], [1.343, 4.861, 11.068], [-4.037, 4.865, 11.066], [-5.269, 12.84, 11.245], [0.132, 5.708, 11.253], [-5.244, 5.71, 11.263], [-8.263, 5.71, 11.253], [2.548, 5.708, 11.259], [-2.83, 5.719, 11.239], [-1.352, 9.988, 11.197], [-6.763, 10.013, 11.184], [-1.35, 2.878, 11.188], [-4.032, 8.217, 12.025], [-9.468, 8.21, 11.997], [1.328, 8.203, 12.027], [-4.072, 10.967, 12.142], [1.338, 3.833, 12.141], [-4.016, 3.84, 12.139], [-1.365, 7.399, 12.993], [-6.746, 7.526, 12.654], [4.019, 7.47, 12.689], [-6.763, 4.598, 13.387], [-6.755, 11.646, 13.391], [-1.363, 4.458, 13.376], [-7.954, 9.1, 14.059], [-2.581, 1.877, 14.147], [-2.557, 9.25, 14.029], [-1.324, 7.628, 15.382], [-6.797, 7.139, 14.988], [4.188, 7.141, 15.035], [-0.165, 9.264, 13.992], [-5.561, 9.081, 14.097], [-0.192, 1.994, 14.013], [-1.354, 8.386, 14.122], [-6.763, 8.221, 13.979], [-1.35, 1.062, 14.0], [1.823, 8.812, 17.13], [3.623, 11.168, 17.129], [0.752, 11.641, 17.095], [-2.157, 12.085, 17.156], [5.517, 13.425, 17.13], [2.48, 13.924, 17.154], [-0.308, 14.493, 17.184], [-3.238, 14.967, 17.16], [4.735, 8.368, 17.196], [4.362, 16.536, 17.199], [1.436, 16.892, 17.105], [-1.433, 17.393, 17.14], [6.506, 10.69, 17.076], [0.424, 19.663, 17.127], [8.312, 12.993, 17.13], [3.097, 7.624, 19.39], [4.915, 10.022, 19.415], [2.029, 10.473, 19.409], [-0.841, 10.988, 19.437], [6.723, 12.375, 19.425], [3.839, 12.875, 19.412], [0.941, 13.335, 19.421], [-1.946, 13.815, 19.415], [-4.829, 14.269, 19.405], [5.623, 15.215, 19.379], [2.741, 15.699, 19.38], [-0.141, 16.19, 19.401], [-3.024, 16.662, 19.397], [1.672, 18.545, 19.429], [-1.207, 19.056, 19.421], [4.401, 6.479, 21.68], [6.204, 8.854, 21.68], [3.319, 9.329, 21.68], [0.435, 9.804, 21.68], [8.006, 11.23, 21.68], [5.122, 11.704, 21.68], [2.238, 12.18, 21.68], [-0.646, 12.655, 21.68], [-3.531, 13.13, 21.68], [6.925, 14.08, 21.68], [4.04, 14.555, 21.68], [1.156, 15.03, 21.68], [-1.728, 15.505, 21.68], [2.959, 17.405, 21.68], [0.074, 17.88, 21.68], [1.757, 8.696, 24.033], [3.56, 11.071, 24.033], [0.675, 11.546, 24.033], [-2.209, 12.021, 24.033], [5.362, 13.446, 24.033], [2.478, 13.921, 24.033], [-0.406, 14.396, 24.033], [-3.29, 14.872, 24.033], [4.641, 8.221, 24.033], [4.281, 16.297, 24.033], [1.396, 16.772, 24.033], [-1.488, 17.247, 24.033], [6.444, 10.596, 24.033], [0.315, 19.622, 24.033], [8.246, 12.971, 24.033]]}, "run_times": ["search of a film's placings with PET-MAD (132 atoms): 166 s on 16 vCPUs (AMD EPYC).", "r²SCAN+rVV10 relaxation of a slab, 5 runs (60 to 132 atoms): 50 to 1,128 s each on 16 vCPUs (AMD EPYC, Intel Xeon).", "r²SCAN+rVV10 levels of a slab (132 atoms): 87 s on 16 vCPUs (AMD EPYC)."]}